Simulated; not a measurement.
{"formula": "LiAgInF6", "space_group": "P4_2nm", "property": "magnetic ground state among collinear orders", "method": {"name": "r²SCAN", "program": "dft", "known_error": "On insulators without a U in our tests, it told rightly whether a magnet has a net moment or is an antiferromagnet in 124 of 135, missed measured ordered moments by 0.4 μB on average, and gave an order to 9 of 22 that really have none. Its competing phases and elements may have used any of our builds. Put on one zero, their energies agreed within 0.13 meV per atom in nine of ten, but about one magnetic run in fifty ended in another state."}, "notes": ["The moments are spins alone, and a site's is that within a sphere whose radius is about 0.4 of its atom's shortest bond.", "A label such as F1 counts that element's sites, in the structure's order."], "caution": "Some of these results are doubtful; see the notes after them.", "values": {"magnetic_order": "antiferromagnetic", "kind_of_order_is_decided_in_this_method": true, "net_moment_μB_per_formula_unit": 0.0, "site_moments_μB": {"Ag": [0.59, -0.59], "F1": [0.1, -0.1], "F2": [0.03, -0.03], "F3": [0.03, -0.03]}, "list_of_orders": [{"order": "the ground state's order (spins opposed in half of the Ag–Ag pairs at 4.79 Å and half at 6.11 Å)", "energy_meV_per_magnetic_atom": -10.9}, {"order": "spins opposed in all of the Ag–Ag pairs at 4.79 Å and half at 6.11 Å", "energy_meV_per_magnetic_atom": 0.0}, {"order": "parallel spins", "energy_meV_per_magnetic_atom": 0}, {"order": "spins opposed in none of the Ag–Ag pairs at 4.79 Å and half at 6.11 Å", "energy_meV_per_magnetic_atom": 0.1}]}, "structure": {"cell": {"a": 4.791, "c": 10.173}, "sites": [["Li", "2a", 0, 0, 0], ["Ag", "2a", 0, 0, 0.3245], ["In", "2a", 0, 0, 0.6529], ["F", "4c", 0.1925, 0.1925, 0.8195], ["F", "4c", 0.1983, 0.1983, 0.1453], ["F", "4c", 0.2082, 0.2082, 0.5026]], "relaxed_in": "r²SCAN", "starting_structure": "a calculated one from the Alexandria database"}, "ground_state": {"method": "r²SCAN", "program": "dft", "energy_above_hull_meV_per_atom": 49}, "notes_on_the_results": {"notes": ["By their coarse meshes of k-points, the list's energies can be several meV off.", "Spins are opposed in half of the Ag–Ag pairs at 4.79 Å and in half at 6.11 Å. The spins form (100) layers 2.4 Å apart, two up and two down.", "This is the lowest state found from eight collinear starts. The list's distances and energies, per Ag, are from rougher runs with fewer k-points, on the structure relaxed from parallel spins. With the full k-points, and relaxed only where that promised a gain, this state lies 10.9 meV per Ag below parallel spins. Relaxing this order promised next to no gain, so its structure is the one to which the parallel start relaxed. The list leaves out further states, from +0.3 up.", "Without a U, the gap in r²SCAN of a compound with moments on an open d shell can be several times too narrow."]}}